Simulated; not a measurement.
{"formula": "CaMg3SiN4", "space_group": "I4_1/a", "property": "point defect", "of": {"defect": "N vacancy", "site": ["N", "16f", 0.0992, 0.42, 0.4537]}, "method": {"name": "r²SCAN supercell at one k-point, searched from several starting structures in PBEsol, corrected for its size, and set against HSE06's band edges", "program": "VASP 6.6.1, with our DFT code for the band edges and the permittivity, and pydefect 0.10.1 for the correction", "known_error": "Seven anion vacancies' levels were 0.6 eV from measured ones on average; formation energies were 0.5 eV off for Schottky and Frenkel pairs, nearly all in halides, and a like calculation of neutral oxygen vacancies was 0.8 eV off."}, "notes": ["The remaining notes are on the crystal's structure and ground state.", "The gap in r²SCAN is typically 20 to 30% too narrow, by our tests."], "caution": "Some of these results are doubtful; see the notes after them.", "structure": {"origin_choice": 2, "cell": {"a": 11.376, "c": 13.413}, "sites": [["Ca", "16f", 0.2255, 0.0148, 0.4037], ["Mg", "16f", 0.0067, 0.3841, 0.3221], ["Mg", "16f", 0.0155, 0.0886, 0.0605], ["Mg", "16f", 0.0294, 0.094, 0.5612], ["Si", "16f", 0.0399, 0.0693, 0.8032], ["N", "16f", 0.0398, 0.3992, 0.9137], ["N", "16f", 0.0539, 0.4289, 0.699], ["N", "16f", 0.0877, 0.4226, 0.1843], ["N", "16f", 0.0992, 0.42, 0.4537]], "relaxed_in": "r²SCAN", "starting_structure": "a measured one from the Crystallography Open Database"}, "values": {"host_band_gap_eV": 3.7, "stable_charges": [3, 2, 1, 0], "further_charges_may_be_stable": true, "transition_levels": [{"charges": "+3/+2", "above_valence_band_eV": 0.55, "below_conduction_band_eV": 3.15}, {"charges": "+2/+1", "above_valence_band_eV": 1.05, "below_conduction_band_eV": 2.66}, {"charges": "+1/0", "above_valence_band_eV": 3.44, "below_conduction_band_eV": 0.27}], "formation_energy_with_fermi_level_at_valence_band_top_eV": {"+3": -2.53, "+2": -1.98, "+1": -0.94, "0": 2.5, "-1": 6.23}, "formation_energy_with_fermi_level_in_mid_gap_eV": 0.92, "growth_for_these_energies": {"favours_the_defect": "most", "chemical_potentials_from_elements_at_0_K_eV": {"N": -2.32}, "in_equilibrium_with": ["elemental Mg", "solid CaMgSi from the Materials Project"]}, "opposite_growth": {"chemical_potentials_from_elements_at_0_K_eV": {"N": -1.03}, "in_equilibrium_with": ["N₂ gas at 1000 K and 1 bar"], "adds_to_formation_energy_eV": 1.29}, "unpaired_electrons": {"+3": 0, "+2": 1, "+1": 0, "0": 1}, "capture_of_a_carrier": {"charge_before": 2, "captures": "electron", "zero_phonon_line_eV": 2.66, "relaxation_energy_eV": 0.86, "mean_phonon_energy_meV": 61, "huang_rhys_factor": 14.2, "classical_barrier_to_nonradiative_capture_eV": 0.93, "emission_peak_if_radiative_eV": 1.8, "emission_width_at_300_K_eV": 0.59}}, "ground_state": {"method": "r²SCAN", "program": "our DFT code", "energy_above_hull_meV_per_atom": 0, "magnetic_order": "none"}, "notes_on_the_results": {"notes": ["Charges from +3 to −1 were calculated, in a supercell of 72 atoms whose images lie 10.5 Å apart. There, at one mean-value k-point, away from Γ, VASP relaxed 13 defect structures with PBEsol, and then, with r²SCAN, the best at each charge that the defect held. A relaxation stops, often at its first step in the second functional, once it is predicted to gain under 4 meV more in the first or 8 meV in the second, and that gain is counted. One that runs out of steps may have up to 50 meV left. The size correction (after Kumagai and Oba) uses a static permittivity of 12.6 to 15.0 by axis. Of three sites it is on the one that is lowest at a charge of +3, by 0.10 and 0.17 eV in PBEsol. Its other charges were started only there, and on another site its levels may differ. Of the four sites that N has, only three were calculated.", "Aligned by the mean electrostatic potential, HSE06's valence-band top lies 0.58 eV below r²SCAN's, and its conduction-band bottom 0.02 eV above r²SCAN's, whose gap is 3.10 eV with the supercell's settings. Unless it is said below, a deep level stays put while those edges move, so its depth changes by that edge's shift.", "No negative state was found to be stable in the gap (though the crossing (0/−1) lies only 0.03 eV inside the conduction band).", "At a charge of +3, its nearest Si (at first 1.75 Å away) moves about 0.3 Å outwards, and its 2 nearest Mg (at first 2.06 to 2.10 Å away) move about 0.25 Å outwards. At a charge of +2, with one unpaired electron and 55% of the atoms' spin on three N and one Si, its nearest Si (at first 1.75 Å away) moves about 0.15 Å outwards, and its 2 nearest Mg (at first 2.06 to 2.10 Å away) move about 0.1 Å outwards. At a charge of +1, its nearest Si (at first 1.75 Å away) moves by under 0.05 Å on average, and its 2 nearest Mg (at first 2.06 to 2.10 Å away) move by under 0.05 Å on average. At a charge of 0, with one unpaired electron and 65% of the atoms' spin on two N, one Si, two Ca and one Mg, its nearest Si (at first 1.75 Å away) moves about 0.05 Å outwards, and its 2 nearest Mg (at first 2.06 to 2.10 Å away) move about 0.05 Å inwards.", "At a charge of +2 the defect can capture an electron from the conduction-band bottom, which frees 2.66 eV. The atoms then move, by 1.6 amu^½ Å in mass-weighted distance, and give 0.86 eV to phonons, so the emission peaks at 1.80 eV. Of that relaxation, 0.31 eV is the correction for the cell's size, mostly for the ions' polarisation beyond it. The motion and its forces are only those within the cell. By the forces that set off that motion, the phonons' mean energy is 61 meV, and so the Huang–Rhys factor is 14. That makes the band 0.54 eV wide at half its height in the cold, and 0.59 eV at 300 K. The two states' parabolas cross 0.93 eV up, which is the classical barrier to capture without light. Any error in HSE06's gap passes into these energies. Stiff modes rule the phonons' mean energy, so the Huang–Rhys factor is a lower bound. In our tests in GaN, this method's emission peaks were 0.15 to 0.9 eV too low.", "A separate search, for the crystal's doping limits, found this defect lower, with a formation energy at the valence-band top of 5.59 eV at a charge of −1 and 9.57 eV at −2, though perhaps on another site. So a stable charge or a level may be missing or wrong here.", "N₂ is taken as no richer than at 1000 K and 1 bar, and all else is at 0 K. With the Fermi level less than 0.99 eV above the valence-band top its energy is below zero, so it would form until it had pushed the Fermi level back.", "The level (+3/+2) lies inside r²SCAN's own valence band, and would leave the gap if it moved with that edge to HSE06's. HSE06 often makes so wide a gap too narrow, by a few tenths of an eV or, in the widest, by over 2 eV, so levels may lie further from one edge or both than is given, and one just inside the true gap may be missed. The edges' error also passes into the formation energies of charged states, and of those with a shallow or localised carrier."]}, "run_times": {"this_property": ["Our DFT code, r²SCAN single point (72 atoms, 16 k-points): 9 s on 16 vCPUs (AMD EPYC).", "Our DFT code, HSE06 single point with band energies (72 atoms, 2×2×2 k-mesh, bands at 1 k-point): 2.9 min on 32 vCPUs (AMD EPYC).", "Our DFT code, r²SCAN single point with band energies (72 atoms, 3×3×3 k-mesh, bands at 4 k-points): 15 s on 16 vCPUs (AMD EPYC).", "Our DFT code, r²SCAN DFPT Γ-point phonons, permittivity and Born charges with their ground state (72 atoms, 16 k-points, further k-points of its own for the field's response): 6.1 min on 16 vCPUs (AMD EPYC).", "pydefect, finite-size charge corrections, 16 runs: 2 to 3 s each on 4 vCPUs (AMD EPYC), summing to 39 s.", "Its runs, timed or not, include those on the perfect crystal, and any on an element, but not those behind its hull of competing phases."]}}